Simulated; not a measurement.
{"formula": "CsTl2MoBr8", "space_group": "P2/m", "property": "band gap", "method": {"name": "HSE06, without phonons or spin–orbit coupling", "program": "dft", "known_error": "In our one test on a magnet of a 4d or 5d metal HSE06's gap was about 2 eV wider than the measured one, and in 44 magnetic insulators of 3d metals it missed by 0.7 eV on average."}, "notes": ["Whether the gap is direct is judged in the zone of the magnetic cell, which is twice as large as the crystal's primitive cell and folds its bands.", "Spin–orbit coupling, which is left out, may narrow or close this gap.", "In our tests on 202 insulators with thallium, it took 0.15 eV off the gap in the median, and up to 1.0.", "An atomic sphere holds only a third to three quarters of a 4d or 5d ion's spin.", "The remaining notes are on the crystal's structure and ground state.", "r²SCAN+U+rVV10 can choose the wrong magnetic order, or give one to a crystal that really has none."], "caution": "The crystal's structure or ground state is in some doubt; see the notes after the results.", "values": {"band_gap_eV": 0.45, "gap_type": "indirect", "least_direct_gap_eV": 0.55, "band_gap_with_spin_orbit_eV": null, "sizes_of_the_largest_moments_within_atomic_spheres_μB": {"Mo": 1.95, "Tl": 0.18}}, "structure": {"cell": {"a": 6.355, "b": 9.544, "c": 7.151, "beta": 112.5}, "sites": [["Cs", "1a", 0, 0, 0], ["Tl", "2k", 0, 0.2483, 0.5], ["Mo", "1b", 0, 0.5, 0], ["Br", "2m", 0.3018, 0, 0.6691], ["Br", "2n", 0.2409, 0.5, 0.7789], ["Br", "4o", 0.2618, 0.3104, 0.238]], "relaxed_in": "r²SCAN+U+rVV10 (U = 2.7 eV on Mo)", "starting_structure": "a calculated one from the Alexandria database"}, "ground_state": {"method": "r²SCAN+U+rVV10", "program": "dft", "energy_above_hull_meV_per_atom": 90, "band_gap_eV": 0.1, "band_gap_with_spin_orbit_eV": 0.09, "magnetic_order": "antiferromagnetic", "kind_of_order_is_decided_in_this_method": false}, "notes_on_the_results": {"notes": ["HSE06 with spin–orbit coupling isn't set up here for magnets. The change that the coupling makes in r²SCAN+U+rVV10 would leave a gap of 0.44 eV, but what it does to this partly filled shell there needn't hold in HSE06.", "The remaining notes are on the crystal's structure and ground state.", "The gap in r²SCAN+U+rVV10 may be too narrow, but a U on Mo or W can also open a gap in a crystal that is really a metal."]}, "run_times": {"this_property": ["HSE06 single point with band energies, 3 runs (24 atoms, 10 k-points, spin-polarised): from 84 s (bands at 5 k-points) to 87 s (bands at 11 k-points) on 32 vCPUs (Intel Xeon), summing to 4.3 min.", "PBEsol+U single point, 6 runs (24 atoms, 6 k-points, spin-polarised): 21 to 38 s each on 4 vCPUs (Intel Xeon), summing to 3.2 min.", "PBEsol+U search for the lowest filling of the orbitals (24 atoms, 6 k-points, spin-polarised, light settings): 72 s on 4 vCPUs (Intel Xeon).", "Together these used 2.6 vCPU-hours."]}}